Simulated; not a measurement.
{"formula": "Tl2MnSnI6", "space_group": "R3", "property": "band gap", "method": {"name": "HSE06, without phonons or spin–orbit coupling, but for the values that name the coupling", "program": "dft", "known_error": "In our tests on 44 magnetic insulators of 3d metals, HSE06 missed the measured gap, mostly an edge of absorption, by 0.7 eV on average, and was usually too wide."}, "notes": ["Whether the gap is direct is judged in the zone of the magnetic cell, which is twice as large as the crystal's primitive cell and folds its bands.", "Excitations within a partly filled d shell can absorb light far below this gap.", "That is with the moments along c, and is only an estimate, since a magnet's band edges may be other states in the two methods.", "The remaining notes are on the crystal's structure and ground state.", "r²SCAN+U+rVV10 can choose the wrong magnetic order, or give one to a crystal that really has none."], "caution": "The crystal's structure or ground state is in some doubt; see the notes after the results.", "values": {"band_gap_eV": 2.55, "gap_type": "indirect", "least_direct_gap_eV": 2.62, "band_gap_with_spin_orbit_eV": 2.42, "sizes_of_the_largest_moments_within_atomic_spheres_μB": {"Mn": 4.6}}, "structure": {"cell": {"a": 8.275, "c": 20.242}, "sites": [["Tl", "3a", 0, 0, 0], ["Tl", "3a", 0, 0, 0.4951], ["Mn", "3a", 0, 0, 0.7118], ["Sn", "3a", 0, 0, 0.2128], ["I", "9b", 0.0119, 0.415, 0.4561], ["I", "9b", 0.0841, 0.7299, 0.2934]], "relaxed_in": "r²SCAN+U+rVV10 (U = 1.7 eV on Mn)", "starting_structure": "a calculated one from the Alexandria database"}, "ground_state": {"method": "r²SCAN+U+rVV10", "program": "dft", "energy_above_hull_meV_per_atom": 61, "band_gap_eV": 2.19, "band_gap_with_spin_orbit_eV": 2.06, "magnetic_order": "antiferromagnetic"}, "notes_on_the_results": {"notes": ["The gap with spin–orbit coupling is HSE06's, less the 0.13 eV that the coupling takes from the gap in r²SCAN+U+rVV10 on this structure.", "The remaining notes are on the crystal's structure and ground state.", "The ground state's band edges weren't searched for again with spin–orbit coupling, so its gap with that may be too wide."]}, "run_times": {"this_property": ["HSE06 single point with band energies (20 atoms, 12 k-points, bands at 9 k-points, spin-polarised): 4.1 min on 32 vCPUs (Intel Xeon).", "PBEsol+U single point (20 atoms, 4 k-points, spin-polarised): 9 s on 4 vCPUs (Intel Xeon).", "HSE06 single point (20 atoms, 12 k-points, spin-polarised): 47 s on 32 vCPUs (Intel Xeon).", "Together these used 2.6 vCPU-hours."]}}